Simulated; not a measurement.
{"formula": "SrCu2SnSe4", "space_group": "I222", "property": "Pockels effect", "method": {"name": "r²SCAN perturbation theory for χ⁽²⁾, the Raman tensors and the Born charges, and r²SCAN+rVV10 finite displacements for the vibrations at Γ, in a clamped cell at 0 K and at low optical frequency", "program": "The DFT code, with our own scripts for combining those by Veithen, Gonze and Ghosez's formula", "known_error": "The error of these figures isn't known, since our tests against measurement counted no such run."}, "notes": ["Copper's filled 3d levels lie too high in r²SCAN, which often makes the gap far too narrow, so the electrons' response may be several times too large.", "The values leave out spin–orbit coupling.", "The remaining notes are on the crystal's structure and ground state.", "r²SCAN+rVV10 puts Cu's and Ag's filled d levels too high, so such a compound's gap is typically 0.6 to 1.1 eV too narrow, and can close."], "caution": "Some of these results are doubtful; see the notes after them.", "values": {"largest_r_pm_per_V": null, "largest_n3r_pm_per_V": null, "largest_n3r_over_the_permittivity_along_the_field_pm_per_V": null}, "structure": {"cell": {"a": 6.676, "b": 7.418, "c": 8.048}, "sites": [["Sr", "2a", 0, 0, 0], ["Cu", "4j", 0, 0.5, 0.1625], ["Sn", "2c", 0, 0, 0.5], ["Se", "8k", 0.2273, 0.1907, 0.3167]], "relaxed_in": "r²SCAN+rVV10", "starting_structure": "a calculated one from the Alexandria database"}, "ground_state": {"method": "r²SCAN+rVV10", "program": "dft", "energy_above_hull_meV_per_atom": 80, "magnetic_order": "none"}, "notes_on_the_results": {"notes": ["This run failed a check, so its figures are only in these notes, as calculated, and aren't given as values. In r²SCAN+rVV10 the least direct gap is only 0.38 eV, under our limit of 0.7 eV, below which a response of third order depends strongly on the gap, and may not be converged.", "No r is given. A vibration at Γ is imaginary, at 35i cm⁻¹, so in r²SCAN+rVV10 the crystal would distort, unless zero-point motion or heat holds it. The ions' response is given only at a minimum. That vibration's kinetic energy is 93% Cu. Moving the atoms along the vibration at 35i cm⁻¹ would lower the space group to C2.", "The electrons' response keeps r²SCAN's own gap, which is about 0.4 eV on its k-mesh, though a mesh can miss the band edges. Their part of r doesn't rest on the vibrations, and in its own best directions reaches 5.53 pm/V. Their refractive index at low frequency is 3.074 for light polarised along a, 2.751 along b and 2.661 along c."]}, "run_times": {"this_property": ["r²SCAN DFPT Raman tensors and χ⁽²⁾ with their ground state (8 atoms, 4×4×4 k-mesh, 7×7×7 k-mesh for the density and further k-points of its own for the field's response): 6.1 min on 16 vCPUs (Intel Xeon).", "r²SCAN+rVV10 finite-difference Γ-point phonons with their ground state, 2 runs (8 atoms): 6.3 min (192 k-points) and 7.8 min (9×9×9 k-mesh) on 16 vCPUs (Intel Xeon).", "r²SCAN DFPT permittivity and Born charges with their ground state (8 atoms, 192 k-points, further k-points of its own for the field's response): 73 s on 16 vCPUs (Intel Xeon).", "Together these used 5.7 vCPU-hours."]}}